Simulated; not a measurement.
{"material": "amorphous SiO₂/largely crystalline HfO₂ with an oxide layer of 50% Nb and 50% Sn", "family": "dipole layers between amorphous silica and largely crystalline hafnia", "design": {"dopant": "Sn", "codopant": "Nb", "share": 50}, "added_cations_1e14_per_cm2": {"Nb": 3.63, "Sn": 3.63}, "method": "Learned potentials made this structure. NEP89 quenched the two films, and PET-MAD relaxed them, and then, with every mass set to 25 u, melted the middle of the stack at 5000 K, held it at 3200 K for 4.5 ps, cooled it to 1400 K in 9 ps and then to 100 K, and relaxed it. r²SCAN at 500 eV (PAW, Γ point, dipole correction) then relaxed it for up to 12 steps, towards 0.12 eV/Å. Atoms tagged 0 stayed where the potentials put them, and those tagged 2 moved as one body. The undoped stacks' and crystalline oxides' values were calculated beforehand in the DFT code, with the same PAW files. A threshold shift is the vacuum step of a blank, which is the same stack with a layer of HfO₂, less this stack's.", "check_against_measurements": "This method missed its check: for six elements, differences between mean shifts were 0.32 V off, where 0.25 was allowed and predicting no change gives 0.44. That supports a large change's direction, and not its size. The other quantities are unchecked. No measured shift was compared for Nb. No measured shift was compared for Sn.", "limits": "There is no silicon channel, gate metal or fixed charge, and the layer was put at the interface by hand. The potentials have no explicit long-range electrostatics. PET-MAD's energies favour large dipoles more than r²SCAN's do, so it probably exaggerates differences between layers. The slab's free faces can set its gap. The melt's height is fixed by an assumed volume for each oxide, which the added thickness mostly repeats.", "note": "This is one small glass. Its step scatters from glass to glass by 0.6 to 1.2 V, depending on the layer, so only the mean of many is a prediction. A state's shares are as the DFT code divides it among the atoms, and another division would give other shares.", "zero_of_the_shifts": "The blank only adds HfO₂ to HfO₂, which should shift nothing, yet its vacuum step lies 0.26 ± 0.05 V from that of the stack with no layer, for an unknown cause. So the zero of these shifts is unsure by about that much, and those from the blank were mostly more negative than the measured ones. This layer's mean shift is negative from the blank and positive from the stack with no layer, so the calculation doesn't show which way it moves a threshold.", "threshold_shift_of_all_cells_V": {"mean": -0.095, "standard_error": 0.073, "cells": 119, "mean_from_the_stack_with_no_layer": 0.182}, "r2SCAN": {"vacuum_step_hafnia_less_silica_eV": -2.27, "slab_gap_eV": 2.162, "highest_filled_state_shares": {"O": 0.51, "Si": 0.04, "Hf": 0.0, "Sn": 0.45, "Nb": 0.0}, "lowest_empty_state_shares": {"O": 0.32, "Si": 0.0, "Hf": 0.05, "Sn": 0.0, "Nb": 0.63}, "threshold_shift_V": 0.905, "largest_force_left_eV_per_angstrom": 1.608, "dopants": {"Nb": {"effective_coordination_number": 5.08, "oxygen_bond_angstrom": 1.932, "share_of_its_oxygens_on_Si": 0.1, "share_of_its_oxygens_on_Hf": 0.85}, "Sn": {"effective_coordination_number": 3.93, "oxygen_bond_angstrom": 2.007, "share_of_its_oxygens_on_Si": 0.43, "share_of_its_oxygens_on_Hf": 0.43}}, "Si_O_Si_bridges": 42, "oxygens_on_one_Si": 12, "O_O_bonds": 1}, "structure_from_the_learned_potentials": {"cell_angstrom": [10.5, 10.5, 30.0], "elements": "O O O O O Si Si O Si Si Si Si O O O O O O Si O O O Si O Si Si O Si Si O O O O O O Si O O O O Si O O O O Si Si Si O O O Si Si Si O O O O O O O Si O O O Si O O Si Si O O Hf O O O Hf Hf O O O O Hf O O Hf O O Hf O Hf O O O Hf O O O O O Hf Hf O O O O O O O Hf O O O O O O O Hf Hf Hf Hf O O O O O Hf O O Hf Hf O O Hf Hf O O Hf Hf O Hf Hf O O O Sn O O Nb Sn O O Sn O O Sn Nb O O O O Nb O Nb O O O O O O", "tags": "00011101110100101100001110110011101000110001010010101100001001111000111112211211212111211122221112222112222221121112112221112222221211211211122111111111111111111111111111", "positions_angstrom": [[0.65, 7.372, 8.829], [7.923, 1.244, 9.058], [8.606, 9.774, 6.045], [2.481, 4.953, 13.711], [5.026, 5.055, 10.366], [7.264, 7.31, 10.12], [7.054, 9.508, 6.487], [5.86, 8.151, 10.23], [7.981, 2.842, 9.422], [5.92, 5.254, 11.712], [3.577, 5.791, 7.42], [2.834, 9.798, 15.612], [9.646, 9.429, 8.352], [1.666, 3.479, 5.493], [8.753, 7.989, 10.298], [0.365, 2.667, 7.591], [2.686, 4.431, 11.222], [3.506, 7.102, 10.911], [6.63, 6.561, 7.223], [2.725, 1.775, 7.114], [2.504, 6.864, 6.82], [7.392, 6.573, 8.667], [1.862, 0.962, 13.287], [1.872, 0.634, 11.698], [7.553, 4.265, 13.755], [6.426, 0.661, 8.795], [5.626, 0.459, 10.158], [9.515, 3.227, 11.992], [10.016, 9.482, 6.784], [9.395, 3.806, 5.72], [9.188, 3.319, 10.408], [7.16, 6.215, 11.323], [4.949, 8.916, 12.556], [0.58, 0.2, 6.601], [1.307, 1.864, 18.919], [1.262, 1.297, 7.604], [8.175, 3.65, 8.033], [7.003, 2.709, 5.794], [6.569, 3.112, 10.113], [6.512, 3.955, 12.52], [0.353, 3.848, 6.444], [1.536, 0.612, 9.033], [5.041, 6.431, 7.511], [3.358, 9.512, 10.357], [3.737, 4.37, 6.674], [4.01, 5.383, 14.118], [5.783, 1.675, 6.103], [3.136, 2.977, 6.109], [8.98, 4.374, 13.013], [4.432, 2.27, 5.376], [1.703, 8.609, 15.536], [7.929, 3.869, 6.446], [3.476, 5.567, 10.374], [1.885, 10.217, 10.379], [6.676, 9.743, 8.06], [6.801, 7.912, 6.318], [5.627, 1.62, 7.737], [6.175, 0.134, 5.661], [4.831, 5.787, 12.77], [0.434, 5.36, 7.061], [0.163, 8.031, 6.368], [10.128, 8.452, 9.547], [0.624, 9.197, 10.573], [5.358, 0.942, 14.761], [4.033, 6.702, 14.967], [0.928, 6.899, 7.274], [2.892, 5.455, 8.851], [7.207, 5.324, 6.336], [4.447, 8.468, 11.056], [2.075, 3.836, 12.612], [8.84, 1.849, 12.507], [10.186, 4.433, 20.82], [10.033, 0.723, 19.108], [1.44, 0.21, 22.611], [10.185, 8.316, 24.621], [8.191, 10.288, 19.047], [2.875, 5.867, 18.919], [3.188, 1.627, 23.095], [9.948, 7.259, 21.04], [8.659, 2.352, 18.815], [6.689, 0.257, 24.566], [6.464, 7.97, 15.63], [10.186, 6.876, 23.098], [4.881, 10.401, 18.456], [0.429, 6.705, 17.486], [10.172, 6.016, 19.38], [4.936, 7.99, 22.808], [1.421, 7.168, 19.658], [1.48, 8.756, 20.76], [4.756, 4.058, 14.779], [4.937, 9.463, 24.196], [8.448, 5.462, 22.612], [3.187, 0.258, 24.568], [8.434, 7.988, 22.81], [3.207, 1.154, 18.484], [3.092, 2.116, 21.022], [10.122, 1.893, 20.935], [6.683, 8.316, 24.624], [4.937, 2.741, 22.804], [6.688, 5.506, 24.567], [4.937, 4.213, 24.195], [1.364, 3.269, 20.455], [10.223, 9.722, 20.471], [10.19, 5.507, 24.571], [3.187, 5.508, 24.569], [3.188, 8.318, 24.622], [8.448, 0.21, 22.612], [1.439, 5.46, 22.612], [10.189, 0.256, 24.569], [5.809, 9.421, 14.337], [8.366, 4.912, 19.133], [8.437, 2.739, 22.809], [2.747, 9.994, 19.792], [6.966, 7.064, 20.942], [3.5, 7.88, 18.235], [1.436, 7.988, 22.811], [7.201, 5.688, 14.365], [4.758, 7.161, 16.763], [3.186, 6.878, 23.097], [6.685, 6.877, 23.098], [1.437, 9.463, 24.197], [3.873, 2.333, 16.848], [6.658, 4.354, 20.739], [1.207, 4.636, 18.864], [4.942, 0.214, 22.611], [10.189, 3.066, 24.619], [8.438, 9.462, 24.197], [6.685, 3.067, 24.62], [1.44, 2.739, 22.807], [1.44, 4.212, 24.196], [8.316, 8.638, 20.398], [3.189, 3.066, 24.621], [8.56, 7.404, 18.861], [4.712, 3.629, 20.734], [6.686, 1.629, 23.096], [2.51, 0.198, 16.89], [6.575, 2.218, 17.212], [8.44, 4.212, 24.196], [6.501, 0.911, 19.234], [6.911, 1.833, 20.957], [8.453, 3.409, 20.625], [10.188, 1.625, 23.095], [4.938, 5.463, 22.61], [3.463, 7.832, 20.953], [2.582, 2.441, 13.298], [5.233, 2.095, 11.267], [0.084, 9.734, 17.814], [9.038, 4.892, 16.479], [0.248, 8.292, 16.675], [7.871, 6.521, 16.006], [2.955, 4.586, 20.615], [7.439, 3.031, 14.845], [8.992, 1.044, 14.299], [7.644, 10.149, 14.117], [6.486, 5.844, 17.304], [8.361, 3.113, 16.873], [5.262, 2.489, 15.732], [9.236, 7.929, 15.667], [2.859, 0.013, 14.149], [6.216, 9.604, 20.431], [4.869, 2.331, 19.249], [4.553, 8.826, 19.679], [5.826, 7.723, 18.714], [6.714, 5.985, 19.359], [0.426, 0.753, 13.97], [4.899, 5.403, 19.503], [4.305, 9.136, 15.776], [3.666, 5.521, 17.211], [0.589, 3.431, 12.185], [9.356, 1.549, 16.191]]}, "structure_after_r2SCAN": {"cell_angstrom": [10.5, 10.5, 30.0], "elements": "O O O O O Si Si O Si Si Si Si O O O O O O Si O O O Si O Si Si O Si Si O O O O O O Si O O O O Si O O O O Si Si Si O O O Si Si Si O O O O O O O Si O O O Si O O Si Si O O Hf O O O Hf Hf O O O O Hf O O Hf O O Hf O Hf O O O Hf O O O O O Hf Hf O O O O O O O Hf O O O O O O O Hf Hf Hf Hf O O O O O Hf O O Hf Hf O O Hf Hf O O Hf Hf O Hf Hf O O O Sn O O Nb Sn O O Sn O O Sn Nb O O O O Nb O Nb O O O O O O", "tags": "00011101110100101100001110110011101000110001010010101100001001111000111112211211212111211122221112222112222221121112112221112222221211211211122111111111111111111111111111", "positions_angstrom": [[0.65, 7.372, 8.829], [7.923, 1.244, 9.058], [8.606, 9.774, 6.045], [2.389, 5.082, 13.8], [4.922, 5.126, 10.471], [7.232, 7.365, 10.089], [7.054, 9.508, 6.487], [5.843, 8.247, 10.138], [7.998, 2.839, 9.403], [5.768, 5.442, 11.807], [3.577, 5.791, 7.42], [2.844, 9.962, 15.56], [9.646, 9.429, 8.352], [1.666, 3.479, 5.493], [8.739, 7.993, 10.296], [0.365, 2.667, 7.591], [2.566, 4.652, 11.28], [3.505, 7.228, 10.848], [6.63, 6.561, 7.223], [2.725, 1.775, 7.114], [2.504, 6.864, 6.82], [7.392, 6.573, 8.667], [1.843, 1.108, 13.268], [1.723, 0.718, 11.71], [7.464, 4.385, 13.612], [6.426, 0.661, 8.795], [5.621, 0.525, 10.165], [9.501, 3.302, 11.936], [10.016, 9.482, 6.784], [9.395, 3.806, 5.72], [9.246, 3.275, 10.361], [7.009, 6.37, 11.371], [4.974, 9.047, 12.461], [0.58, 0.2, 6.601], [1.247, 2.29, 18.693], [1.262, 1.297, 7.604], [8.175, 3.65, 8.033], [7.003, 2.709, 5.794], [6.619, 3.191, 10.124], [6.3, 4.079, 12.529], [0.353, 3.848, 6.444], [1.536, 0.612, 9.033], [5.041, 6.431, 7.511], [3.323, 9.642, 10.376], [3.737, 4.37, 6.674], [3.9, 5.535, 14.21], [5.783, 1.675, 6.103], [3.136, 2.977, 6.109], [8.836, 4.494, 12.805], [4.432, 2.27, 5.376], [1.788, 8.707, 15.474], [7.929, 3.869, 6.446], [3.399, 5.686, 10.365], [1.823, 10.269, 10.401], [6.676, 9.743, 8.06], [6.801, 7.912, 6.318], [5.627, 1.62, 7.737], [6.175, 0.134, 5.661], [4.702, 6.035, 12.892], [0.434, 5.36, 7.061], [0.163, 8.031, 6.368], [10.123, 8.451, 9.542], [0.605, 9.204, 10.586], [5.328, 1.158, 14.496], [3.874, 6.63, 15.336], [0.928, 6.899, 7.274], [2.892, 5.455, 8.851], [7.207, 5.324, 6.336], [4.45, 8.597, 10.964], [2.01, 4.0, 12.646], [8.898, 1.934, 12.549], [10.171, 4.942, 20.643], [9.936, 1.177, 18.61], [1.373, 0.722, 22.398], [10.117, 8.827, 24.408], [8.111, 10.769, 18.908], [2.852, 6.55, 19.147], [3.12, 2.138, 22.882], [10.002, 7.847, 20.856], [8.548, 2.83, 18.636], [6.622, 0.768, 24.353], [6.498, 8.205, 15.381], [10.118, 7.387, 22.885], [4.86, 10.736, 18.326], [0.009, 6.979, 17.228], [10.162, 6.527, 19.232], [4.869, 8.501, 22.595], [1.275, 7.899, 19.167], [1.363, 9.27, 20.583], [4.724, 4.238, 14.775], [4.87, 9.974, 23.983], [8.38, 5.973, 22.399], [3.119, 0.769, 24.355], [8.366, 8.499, 22.597], [3.128, 1.475, 18.336], [3.017, 2.534, 20.784], [10.053, 2.431, 20.694], [6.616, 8.827, 24.411], [4.869, 3.253, 22.591], [6.621, 6.018, 24.354], [4.87, 4.724, 23.982], [1.329, 3.711, 20.271], [10.234, 10.278, 20.091], [10.122, 6.018, 24.358], [3.12, 6.019, 24.356], [3.12, 8.829, 24.409], [8.381, 0.721, 22.399], [1.372, 5.971, 22.399], [10.122, 0.767, 24.356], [5.827, 9.691, 14.127], [8.451, 5.39, 18.912], [8.37, 3.25, 22.596], [2.843, 10.346, 19.776], [6.894, 7.576, 20.761], [3.602, 8.267, 18.093], [1.369, 8.5, 22.598], [7.122, 5.826, 14.199], [4.954, 7.584, 16.641], [3.118, 7.389, 22.884], [6.617, 7.388, 22.885], [1.37, 9.974, 23.984], [3.771, 2.444, 16.621], [6.577, 4.944, 20.42], [1.307, 5.26, 18.813], [4.874, 0.726, 22.398], [10.122, 3.577, 24.406], [8.37, 9.973, 23.984], [6.618, 3.578, 24.408], [1.372, 3.25, 22.595], [1.372, 4.723, 23.984], [8.27, 9.203, 20.298], [3.122, 3.578, 24.408], [8.489, 7.89, 18.814], [4.726, 3.938, 20.52], [6.619, 2.14, 22.883], [2.46, 0.301, 16.872], [6.505, 2.432, 17.077], [8.373, 4.723, 23.983], [6.423, 1.378, 19.032], [6.73, 2.422, 20.736], [8.449, 3.903, 20.446], [10.121, 2.137, 22.882], [4.871, 5.974, 22.397], [3.367, 7.888, 20.662], [2.548, 2.59, 13.259], [5.007, 2.298, 10.967], [-0.183, 10.074, 17.397], [9.04, 5.115, 16.142], [0.148, 8.566, 16.387], [7.978, 6.778, 15.65], [3.047, 5.021, 20.543], [7.403, 3.178, 14.747], [9.052, 1.205, 14.352], [7.677, 10.371, 14.124], [6.671, 6.304, 17.125], [8.242, 3.451, 16.686], [5.215, 2.626, 15.572], [9.279, 8.203, 15.179], [2.87, 0.169, 14.103], [6.193, 10.049, 20.31], [4.759, 2.708, 18.998], [4.579, 9.226, 19.574], [5.898, 8.16, 18.547], [6.876, 6.507, 19.152], [0.483, 0.929, 14.138], [4.921, 5.626, 18.897], [4.365, 9.362, 15.653], [4.194, 5.743, 17.689], [0.525, 3.593, 12.279], [9.324, 1.833, 16.278]]}, "run_times": ["melt and quench of 2 cells with the learned potential PET-MAD, 64 runs (170 atoms): 2,131 to 8,545 s each on 4 vCPUs (AMD EPYC, Intel Xeon).", "r²SCAN relaxation, 128 runs (170 atoms): 104 to 881 s each on 16 vCPUs (AMD EPYC, Intel Xeon).", "HSE06 single point, 3 runs (170 atoms): 659 to 1,040 s each on 16 vCPUs (AMD EPYC, Intel Xeon)."]}